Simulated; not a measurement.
{"formula": "AgMo6Se4S4", "space_group": "P1", "property": "plasma frequency and Fermi velocity", "method": {"name": "r²SCAN", "program": "The DFT code and BoltzTraP2 26.3.1", "known_error": "In our tests on 28 metals, its plasma frequencies missed the measured ones by 13% in the median and were mostly too high, most of all in the magnets Fe and FeSn, at 1.7 and 2.6 times the measured."}, "notes": ["BoltzTraP2 interpolated the bands from 1004 irreducible k-points. The sums over the Fermi surface are at 300 K, without spin–orbit coupling. The plasma frequency is Drude's, unscreened. All electrons are taken to have one mean free path λ, which isn't calculated. Correlations that make electrons heavier are left out."], "structure": {"cell": {"a": 6.689, "b": 6.644, "c": 6.721, "alpha": 91.88, "beta": 93.99, "gamma": 92.28}, "sites": [["Ag", "1a", 0, 0, 0], ["Mo", "1a", 0.2696, 0.4348, 0.4904], ["Mo", "1a", 0.4585, 0.1166, 0.6346], ["Mo", "1a", 0.4953, 0.472, 0.8509], ["Mo", "1a", 0.5942, 0.2907, 0.3149], ["Mo", "1a", 0.6339, 0.6369, 0.5373], ["Mo", "1a", 0.8205, 0.3245, 0.6822], ["Se", "1a", 0.2603, 0.1029, 0.2923], ["Se", "1a", 0.4184, 0.6217, 0.206], ["Se", "1a", 0.7873, 0.9999, 0.4699], ["Se", "1a", 0.8369, 0.6503, 0.8839], ["S", "1a", 0.1848, 0.2743, 0.7995], ["S", "1a", 0.327, 0.7505, 0.6875], ["S", "1a", 0.6507, 0.1575, 0.9573], ["S", "1a", 0.9095, 0.4804, 0.3718]], "relaxed_in": "r²SCAN", "starting_structure": "a calculated one from the Alexandria database"}, "values": {"plasma_frequency_eV": 1.3, "rms_fermi_velocity_1e5_m_per_s": 1.59, "resistivity_times_mean_free_path_1e-16_ohm_m2": 50.5, "lowest_plasma_frequency_eV": 1.12, "highest_plasma_frequency_eV": 1.5, "resistivity_times_mean_free_path_along_best_axis_1e-16_ohm_m2": 38.4, "resistivity_times_mean_free_path_along_worst_axis_1e-16_ohm_m2": 65.7}, "ground_state": {"method": "r²SCAN", "program": "dft", "energy_above_hull_meV_per_atom": 45, "magnetic_order": "none"}, "notes_on_the_results": {"notes": ["The plasma frequency is 1.50 eV at 18° from [1−1−1], 1.24 at 18° from [110] and 1.12 at 26° from the normal to the ab plane, with a root mean square of 1.30. On their own k-mesh, these sums have 0.51 states per eV and atom at the Fermi level.", "The resistivity times λ is 38.4 × 10⁻¹⁶ Ω m² at 23° from [1−1−1], 55.2 at 18° from [111] and 65.7 at 18° from [01−1], with a harmonic mean of 50.5."]}, "run_times": {"this_property": ["r²SCAN single point with band energies, 5 runs (15 atoms, 150 k-points): from 53 s (bands at 126 k-points) to 89 s (bands at 320 k-points) on 16 vCPUs, summing to 5.4 min.", "BoltzTraP2, band interpolation and Boltzmann transport, 3 runs (15 atoms, 5 bands): from 2 s (126 irreducible k-points) to 5 s (1,004 irreducible k-points) on 4 vCPUs (AMD EPYC), summing to 9 s.", "Together these used 87 vCPU-minutes."]}}